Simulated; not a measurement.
{"formula": "Tl4Ba3O9", "space_group": "R3", "property": "orbital make-up of the electronic states", "method": {"name": "r²SCAN, with Löwdin's projections of the states", "program": "our DFT code", "known_error": "In our tests on 61 crystals, our DFT code and VASP agreed within 0.05 eV on a centre and 1 point on a share nine times in ten, but another choice of orbitals often changes a share by 10 to 60% of itself, and typically moves a centre by 0.1 eV, or by 0.3 for an early metal's d and 0.7 for a metal's p."}, "notes": ["Our DFT code projects the states on free atoms' orbitals, made orthogonal by Löwdin's method, and our own script averages over energy, so counts and shares are approximate.", "A shell's centre is the mean energy of the middle 80% of its filled states, over all its element's atoms, and its marks are the means around their 10% and 90% points. Its count includes its share of the bonds, so a formally empty shell has one too.", "What a shell has below the lowest energy that is counted, as in the 2s bands of N, O and F, is left out, so its count can be short.", "Energies are from the valence-band top, and states are counted down to −12 eV, or −17 for Tl 6s and Ba 5p. A shell may have gaps between its marks, so its centre is a mean and needn't be a level. Weight in a distant band can pull a mark far out, and the centre too.", "The shares of the highest filled and the lowest empty state are means over any states that are degenerate with them. Those within 0.3 eV can differ, since a flatter band nearby can outweigh that state.", "The rest of the states lies in shells that aren't named, such as most elements' outer s, or in no orbital, as between the atoms. Most metals' empty p shells aren't projected on, so their neighbours' counts and shares take in part of that weight.", "The empty d shell of Ba is projected on for the shares, and not for the counts.", "The d shell of Ba is wide enough to take in part of the neighbours' states, so its weight in the filled states can be too high.", "These states are calculated without spin–orbit coupling, which would split Ba 5p and Tl 6p."], "caution": "The crystal's structure or ground state is in some doubt; see the notes after the results.", "structure": {"cell": {"a": 6.081, "c": 25.462}, "sites": [["Tl", "3a", 0, 0, 0], ["Tl", "3a", 0, 0, 0.1227], ["Tl", "3a", 0, 0, 0.4409], ["Tl", "3a", 0, 0, 0.5644], ["Ba", "3a", 0, 0, 0.2723], ["Ba", "3a", 0, 0, 0.698], ["Ba", "3a", 0, 0, 0.8637], ["O", "9b", 0.0168, 0.5819, 0.7268], ["O", "9b", 0.0977, 0.3361, 0.6148], ["O", "9b", 0.1104, 0.7665, 0.1735]], "relaxed_in": "r²SCAN", "starting_structure": "a calculated one from the Alexandria database"}, "values": {"filled_shells": {"Tl 6s": {"electrons_per_atom": 0.8, "centre_eV": -5.26, "lower_mark_eV": -6.7, "upper_mark_eV": -3.6}, "Tl 6p": {"electrons_per_atom": 0.8, "centre_eV": -2.82, "lower_mark_eV": -7.4, "upper_mark_eV": -1.4}, "Ba 5p": {"electrons_per_atom": 5.9, "centre_eV": -11.18, "lower_mark_eV": -11.5, "upper_mark_eV": -10.2}, "O 2p": {"electrons_per_atom": 5.1, "centre_eV": -1.7, "lower_mark_eV": -5.0, "upper_mark_eV": -0.5}}, "shares_within_0.3_eV_of_the_valence_band_top_percent": {"O 2p": 89, "Tl 6p": 1, "Ba 5d": 1, "the rest": 9}, "shares_within_0.3_eV_of_the_conduction_band_bottom_percent": {"O 2p": 42, "Tl 6s": 27, "Tl 6p": 1, "Ba 5d": 1, "the rest": 29}, "shares_of_the_highest_filled_state_percent": {"O 2p": 89, "Tl 6p": 1, "Ba 5d": 1, "the rest": 9}, "shares_of_the_lowest_empty_state_percent": {"O 2p": 41, "Tl 6s": 25, "Tl 6p": 1, "the rest": 32}}, "ground_state": {"method": "r²SCAN", "program": "our DFT code", "energy_above_hull_meV_per_atom": 57, "magnetic_order": "none"}, "notes_on_the_results": {"notes": ["The highest energy at which Ba 5p holds most of the states is −10.91 eV, and the next band begins 0.30 eV above that.", "The remaining notes are on the crystal's structure and ground state.", "In r²SCAN, a gap as narrow as this crystal's is often half the real one, or less."]}, "run_times": {"this_property": ["Our DFT code, r²SCAN single point with density of states, 2 runs (16 atoms, 6×6×6 k-mesh, 11×11×11 k-mesh for the density of states): 96 s to 1.9 min each on 16 vCPUs (Intel Xeon).", "Of these, the runs added for the analysis of the shells (methods run: r²SCAN) used 26 vCPU-minutes.", "Of these, the runs added for the analysis of the band edges (methods run: r²SCAN) used 30 vCPU-minutes.", "A calculation may also rest on runs that weren't added for it."]}}